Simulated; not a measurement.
{"fragment": "Br2", "formula": "Br2", "face": "TiN(100)", "about": "Part of a network of reactions for the thermal atomic layer deposition of TiN on itself. The slab was cut from the crystal at rev-vdW-DF2's lattice (a = 4.230 Å), and is 6.4 Å thick, with its lowest 50% of atoms held and N and Ti outermost. In rev-vdW-DF2 it had the lowest surface energy of 6 endings with the film's own formula, of 6 low-index faces that aren't polar, each in its smallest cell. In rev-vdW-DF2's tests of this slab with Cl, CO and an adatom, a finer k-mesh than the energies' moved an energy of adsorption by up to 0.03 eV (1.4%), a wider cell (where the site was the same) by 0.010 eV (0.5%), and more held layers by 0.12 eV (6.2%), where the percentages are of those energies' mean size. Its low work function can bring the program's warning of density in the vacuum, but 7.5 Å more vacuum moved the energies of NH₃, NH₂ and Br by under 0.001 eV (0.1% of their binding). Vibrations are taken on a rigid slab, so by the reduced mass the stretch of a bond to one of its N, other than H's, can be a quarter or more too low.", "method": "Plane-wave PAW DFT. rev-vdW-DF2 made the structures and vibrations, from starts that learned potentials proposed, and r²SCAN+rVV10, optB88-vdW and RPBE are single points on those structures. optB88-vdW is close kin to rev-vdW-DF2, so their agreement shows little, and RPBE has no dispersion, so it binds large fragments too weakly. A star marks what is adsorbed. Each fragment is alone in its cell on a clean face, where a film that grows is crowded and rough. Energies are electronic, with no zero-point energy unless they say so. The slab is Ti48N48, with its lowest 48 atoms held, in a cell of 1.07 nm² by 22.5 Å, with a dipole correction. Its k-mesh is 2×2 shifted for structures and 3×3 for energies, which are extrapolated from a Gaussian smearing of 0.2 eV. Each energy had a search for lower electronic states. rev-vdW-DF2's also tested for a magnet, and the other methods have spin only where it found one. Free molecules and solids were relaxed in rev-vdW-DF2 too, in cells and meshes of their own, and each method has one cutoff for them and the slab. Atoms count as bonded within 1.22 times the sum of their covalent radii plus 0.1 Å, and hollows of different stacking aren't told apart. Wavenumbers are with the slab held still, so by the reduced mass the stretch of a bond to one of its atoms is too low, by up to about half where that atom is much the lighter.", "search": "The learned potential PET-MAD relaxed 40 starts, which were made by docking it at random sites. Another learned potential relaxed 48 more starts. DFT relaxed 2 of the proposed structures.", "known_errors": ["Against 9 binding energies of H, O and small molecules on Ru, Rh and Ir, derived from measurements, the mean absolute error was 0.33 eV (29% of the mean size) in rev-vdW-DF2, 0.49 (43%) in r²SCAN+rVV10, 0.33 (29%) in optB88-vdW and 0.29 (25%) in RPBE. In rev-vdW-DF2, all of them were too strong. RPBE's error is mostly that of NH₃ and two alkanes, which it binds too weakly or not at all. In rev-vdW-DF2, 7 differences between them of over 0.2 eV (0.61 on average) were 25% off, and 100% had the right sign. So rev-vdW-DF2 missed our pass mark (0.2 eV and 25%, with differences under 50% off and 85% right in sign). Trends between faces are barely tested. No measured case had a halogen, a precursor or a large ligand, or was on Mo or a compound.", "A random 75 early fragments were searched again, about three times as hard and from another seed. In rev-vdW-DF2 that found a state over 0.1 eV lower (3% of a mean formation energy) in 6 of them, by at most 0.8 eV. The larger ones among them had had about 50 to 65 starts on PET-MAD, where later ones have 112."], "first_starts_that_became_something_else_on_PET-MAD": {"2 Br*": 40}, "outcome": "No minimum was found in which it stays whole. In rev-vdW-DF2 the lowest of its starts relaxed to 2 Br*.", "run_times": ["a search for a fragment's poses with the learned potential PET-MAD (98 atoms): 92 s on 16 vCPUs (AMD EPYC).", "relaxations with a learned potential, and not DFT (98 atoms): 9 s on one shared H100.", "rev-vdW-DF2 relaxation of a slab, 3 runs (96 to 98 atoms): 57 to 74 s each on 16 vCPUs (AMD EPYC, Intel Xeon).", "rev-vdW-DF2 single point on a slab, with a search for lower electronic states, 2 runs (96 atoms): 50 to 317 s each on 16 vCPUs (AMD EPYC, Intel Xeon).", "r²SCAN+rVV10 single point on a slab, with a search for lower electronic states (96 atoms): 131 s on 16 vCPUs (AMD EPYC).", "optB88-vdW single point on a slab, with a search for lower electronic states (96 atoms): 105 s on 16 vCPUs (Intel Xeon).", "RPBE single point on a slab, with a search for lower electronic states (96 atoms): 47 s on 16 vCPUs (Intel Xeon)."]}